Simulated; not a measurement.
{"formula": "GdVO4", "space_group": "P4/nbm", "property": "magnetocrystalline anisotropy and orbital moments", "method": {"name": "r²SCAN with spin–orbit coupling, in the projected form, by second variation, and then self-consistently", "program": "dft", "known_error": "On insulators of Gd and Eu in our tests, the results that passed our checks missed the measured anisotropy by up to 0.4 meV for each such atom. r²SCAN has no unique form for spins that can tilt. On 60 random magnets with small cells, in the DFT code but with older PAW data and coarser k-meshes, the spin–orbit part in its multicollinear form, which we trust less, differed from the projected form's by a median of 21%, and had the other sign for 6."}, "notes": ["These values belong to the calculated collinear order, which may well not be the real one, and another order would have others.", "In the calculated order, spins are opposed in all of the Gd–Gd pairs at 3.90 Å and in none at 4.75 Å. The real crystal's pattern can be another.", "A half-filled f shell has next to no orbital moment, so its own anisotropy is small. In our tests on gadolinium and on compounds of it and of europium, the results that passed our checks missed the measured anisotropy by up to 0.4 meV for each such atom in insulators, in r²SCAN, and by up to 1.8 in metals, in PBEsol.", "The anisotropy is for 0 K, and includes the dipolar energy. We haven't tested the orbital moments against measurements.", "The remaining notes are on the crystal's structure and ground state.", "The gap in r²SCAN is typically 20 to 30% too narrow, by our tests.", "r²SCAN can choose the wrong magnetic order, or give one to a crystal that really has none."], "structure": {"origin_choice": 2, "cell": {"a": 5.521, "c": 4.753}, "sites": [["Gd", "2a", 0.25, 0.25, 0], ["V", "2d", 0.75, 0.25, 0.5], ["O", "8m", 0.0815, 0.9185, 0.2641]], "relaxed_in": "r²SCAN", "starting_structure": "a calculated one from the Open Quantum Materials Database"}, "values": {"anisotropy_constant_MJ_per_m3": 0.13, "anisotropy_energy_meV_per_magnetic_atom": 0.06, "easy_axis": "c", "direction_is_clear_of_the_known_error": false, "orbital_moments_μB": {"spins along c": {"Gd": 0.013}, "spins along b": {"Gd": 0.014}}}, "ground_state": {"method": "r²SCAN", "program": "dft", "energy_above_hull_meV_per_atom": 75, "magnetic_order": "antiferromagnetic"}, "notes_on_the_results": {"notes": ["Spin–orbit coupling is added to the collinear state by second variation, and then self-consistently. In r²SCAN the spin moments within atomic spheres are Gd ±6.89 μB. Without spin–orbit coupling, and on a rough k-mesh, the gap is about 2.7 eV. With the coupling, the narrowest in the self-consistent runs is 2.66 eV.", "The easiest direction comes out as c. Spins along b cost 0.060 meV per magnetic atom more, and along a, the hardest, 0.060. The barrier between the first two is K = 0.134 MJ/m³, to within about 0.003 from the k-points and their smearing. K is less than semilocal functionals can miss by for half-filled f shells, so which direction is easier isn't settled.", "In meV per magnetic atom, the energy along b less that along c is made of −0.059 from spin–orbit coupling in second variation, −0.002 from making it self-consistent and +0.121 from the dipolar fields between the atoms (without a sample's shape). Half the change in each element's spin–orbit energy is Gd −0.069, V −0.005, O +0.001. That splits what two elements cause together equally between them, and would add up to the first part if second order were exact.", "Orbital moments are means over a site's atoms, projected on orthogonalised (Löwdin) atomic orbitals, in second variation, and positive where parallel to the atom's spin.", "The dipolar part is summed over the spin density of the run without spin–orbit coupling. It leaves out each atom's field on itself, taking an atom to be all the points that lie nearest to it. With touching spheres as the atoms, it would be +0.122 meV per magnetic atom, in place of +0.121.", "In its projected form, r²SCAN sees the spin density only along the direction that is being tested, so a tilt of the spins away from that direction has no exchange field.", "The finest k-mesh has 480 points, with a smearing of 0.05 eV. The directions are compared by their free energies at that smearing. The PAW data and the cutoff, of 594 eV, are the defaults of the DFT code.", "The remaining notes are on the crystal's structure and ground state.", "The crystal's relaxation began in space group P2/c with 12 atoms in the primitive cell, and ended within 0.03 Å of the higher symmetry of space group P4/nbm.", "The crystal lies 75 meV per atom above another structure of this formula, a measured one (COD 1527824) in space group I4_1/amd."]}, "run_times": {"this_property": ["r²SCAN single point (12 atoms, 60 k-points, spin-polarised): 8 s on 8 vCPUs (Intel Xeon).", "NumPy and SciPy, dipolar sum over the spin density: 4 s on 8 vCPUs (Intel Xeon).", "r²SCAN single point with force-theorem magnetic anisotropy, continued from the converged state (12 atoms, 60 k-points, 480-point k-mesh for the non-self-consistent bands, spin-polarised): 87 s on 8 vCPUs (Intel Xeon).", "r²SCAN+SOC single point, 4 runs (12 atoms, 480 k-points, non-collinear): 4.3 to 5.4 min each on 8 vCPUs (Intel Xeon), summing to 18 min.", "Together these used 2.7 vCPU-hours."]}}